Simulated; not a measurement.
{"material": "amorphous Si₈₇Al₁₃ oxynitride with 29% N", "family": "silicate, aluminate and oxynitride glasses", "design": {"Al": 13, "Mg": 0, "Sr": 0, "La": 0, "Y": 0, "Sc": 0, "Ta": 0, "Ti": 0, "nitrogen": 29}, "nominal_atomic_percent": {"Si": 32.34, "Al": 4.83, "O": 44.61, "N": 18.22}, "method": "A learned potential (a NEP fitted to r²SCAN) cooled 16 melts of about 400 atoms from 4157 K at 7 K/ps in LAMMPS. Anions were kept from pairing in the melts, and any percentage of N in the name is of the anions. The densities and neighbours are the potential's, at 300 K, over the 16 that stayed amorphous. The mean coordination counts the anions around a cation, which lie within 2.4 Å of Al and 2.1 Å of Si, or 0.1 Å more for nitrogen. The neighbours are counted in the same way. The rest are means over small cells, which the potential quenched faster. r²SCAN in the DFT code relaxed the atoms without spin, in a cell whose volume the potential had set, and HSE06 was run on the result. A gap lies between a cell's highest filled and lowest empty levels at Γ, so tail and defect states count. The formation energy is from the elements' crystals and O₂ and N₂ molecules, with no correction. The quench is many orders of magnitude faster than any real melt's, and the glass has no hydrogen or pores, so a deposited film may be denser or lighter. This composition may crystallise, unmix or lose nitrogen when it is really melted.", "check_against_measurements": {"summary": "This method's density was compared with 56 measurements on bulk silicate, aluminate and oxynitride glasses, of which 23 were new after the potential's last refit. It was 4% low on average and 11% low at worst, in the only glass with Ta, and a change between two glasses was off by 3.7% (root mean square). Only one glass had Ti, and every one with nitrogen also had Mg, Sr, Sc, Y or La. The number density is the same quantity over the known mean mass, so it has the same errors. No deposited film was compared, and nor was any gap, formation energy or coordination number.", "properties": {"density": {"bar": "met", "least_change_taken_as_resolved": "8%"}, "number density": {"bar": "met", "least_change_taken_as_resolved": "8%"}}}, "density_g_per_cm3": {"mean": 2.58, "standard_error": 0.012}, "atoms_per_nm3": {"mean": 77.403, "standard_error": 0.365}, "mean_coordination": {"mean": 4.005, "standard_error": 0.003}, "formation_energy_ev_per_atom": {"mean": -2.3, "standard_error": 0.009}, "r2scan_gap_ev": {"mean": 3.856, "standard_error": 0.179}, "hse06_gap_ev": {"mean": 4.821, "standard_error": 0.178}, "each_glass_density_g_per_cm3": [2.562, 2.615, 2.529, 2.555, 2.56, 2.551, 2.65, 2.622, 2.529, 2.59, 2.542, 2.531, 2.669, 2.634, 2.522, 2.626], "neighbours": {"Al": {"O": {"number": 2.735, "distance_angstrom": 1.81}, "N": {"number": 1.33, "distance_angstrom": 1.885}}, "Si": {"O": {"number": 2.493, "distance_angstrom": 1.637}, "N": {"number": 1.504, "distance_angstrom": 1.736}}}, "small_cells": {"asked": 6, "relaxed": 6, "with_hse06": 6, "whose_relaxation_ended_early": 0, "with_crystalline_order": 0}, "run_times": ["a learned potential's quench at 7 K/ps in LAMMPS, 4 melts to a run, 4 runs (401 to 403 atoms): 3,925 to 4,078 s each on 4 vCPUs (AMD EPYC).", "a learned potential's quench of 6 small cells in LAMMPS (78 atoms): 218 s on 4 vCPUs (AMD EPYC).", "r²SCAN relaxation, 6 runs (78 to 81 atoms): 12 to 61 s each on 16 vCPUs (AMD EPYC, Intel Xeon).", "r²SCAN single point, 6 runs (78 to 81 atoms): 5 to 15 s each on 16 vCPUs (AMD EPYC, Intel Xeon).", "HSE06 single point, 6 runs (78 to 81 atoms): 11 to 30 s each on 16 vCPUs (AMD EPYC, Intel Xeon)."]}